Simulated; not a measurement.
{"formula": "PdAu6Sn", "space_group": "Amm2", "property": "electric field gradients and quadrupole couplings", "method": {"name": "r²SCAN", "program": "our DFT code", "known_error": "These runs use's own PAW data, which differ from the ground state's."}, "notes": ["The gradients are for atoms at rest. Vzz is the tensor's principal value of largest size. A coupling is the size of eQVzz/h, for the isotope's tabulated quadrupole moment Q (Stone, IAEA, INDC(NDS)-0833, 2021). A site's number counts its element's sites in the structure's order.", "Spin–orbit coupling is left out, which can move the gradients at and beside Au and Sn. In our tests it moved some heavy elements' by next to nothing, and Bi's in Bi₂Se₃ by over half."], "caution": "Some of these results are doubtful; see the notes after them.", "structure": {"cell": {"a": 4.906, "b": 5.696, "c": 10.159}, "sites": [["Pd", "2a", 0, 0, 0], ["Au", "2b", 0.5, 0, 0.1628], ["Au", "2b", 0.5, 0, 0.6667], ["Au", "4d", 0, 0.2498, 0.2495], ["Au", "4e", 0.5, 0.2465, 0.915], ["Sn", "2a", 0, 0, 0.4988]], "relaxed_in": "r²SCAN", "starting_structure": "a calculated one from the Alexandria database"}, "values": {"sites": {"Pd": {"Vzz_1e21_V_per_m2": 4.97, "asymmetry": 0.03, "isotope": "105Pd", "quadrupole_coupling_size_MHz": 79.4, "highest_NQR_line_MHz": 23.8}, "Au1": {"Vzz_1e21_V_per_m2": 1.52, "asymmetry": 0.02, "Vzz_axis": "along a", "isotope": "197Au", "quadrupole_coupling_size_MHz": 20.1, "highest_NQR_line_MHz": 10.1}, "Au2": {"Vzz_1e21_V_per_m2": 6.1, "asymmetry": 0.36, "Vzz_axis": "along a", "isotope": "197Au", "quadrupole_coupling_size_MHz": 80.6, "highest_NQR_line_MHz": 41.2}, "Au3": {"Vzz_1e21_V_per_m2": -9.43, "asymmetry": 0.77, "Vzz_axis": "at 32° to its shortest bond (to Au)", "isotope": "197Au", "quadrupole_coupling_size_MHz": 125, "highest_NQR_line_MHz": 68.3}, "Au4": {"Vzz_1e21_V_per_m2": 4.95, "asymmetry": 0.63, "Vzz_axis": "along a", "isotope": "197Au", "quadrupole_coupling_size_MHz": 65.5, "highest_NQR_line_MHz": 34.8}, "Sn": {"Vzz_1e21_V_per_m2": -8.73, "asymmetry": 0.47}}}, "ground_state": {"method": "r²SCAN", "program": "our DFT code", "energy_above_hull_meV_per_atom": 53, "magnetic_order": "none"}, "notes_on_the_results": {"notes": ["At Au1, a coarser mesh of k-points changes the gradient by 13%.", "By Löwdin's projections in our DFT code, Au2's d orbitals hold 9.75 electrons, and dxy + dx²−y² − (dxz + dyz)/2 − dz² is +0.01, with z along the axis of Vzz; Au3's d orbitals hold 9.74 electrons, and dxy + dx²−y² − (dxz + dyz)/2 − dz² is −0.02, with z along the axis of Vzz; Au4's d orbitals hold 9.75 electrons, and dxy + dx²−y² − (dxz + dyz)/2 − dz² is +0.01, with z along the axis of Vzz. These counts move charge from anions to cations, so they compare only between sites with like neighbours, and to about 0.03 electron. A positive imbalance makes Vzz more positive, but uneven p orbitals, which aren't counted, often outweigh it.", "The gradient at Pd is what is left of large parts that cancel. In our repeats of gradients over 0.3 × 10²¹ V/m² that passed our other checks, our DFT code's and VASP's sizes differed by over a quarter at 3 of 36 sites of Pd.", "The gradient at Au1, Au2, Au3 and Au4 is less sure than the known error says. Those of linear gold(I) were 11 to 38% too small, and those of square-planar gold(III) up to 1.9 mm/s off, most of all where the measured one is near zero.", "At Pd and Sn, a coarser mesh of k-points may change the gradient by up to a quarter, or by 0.04 × 10²¹ V/m² where it is small."]}, "run_times": {"this_property": ["Our DFT code, r²SCAN single point with electric field gradients (8 atoms, 2,880 k-points): 3.0 min on 4 vCPUs (Intel Xeon).", "Our DFT code, r²SCAN single point with electric field gradients on a coarser k-mesh as a check (8 atoms, 1,344 k-points): 2.1 min on 4 vCPUs (Intel Xeon).", "Our DFT code, r²SCAN single point (8 atoms, 640 k-points): 57 s on 4 vCPUs (AMD EPYC).", "Together these used 24 vCPU-minutes."]}}